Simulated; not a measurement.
{"formula": "NaTl2AsI6", "space_group": "R3", "property": "electric field gradients and quadrupole couplings", "method": {"name": "r²SCAN+rVV10", "program": "dft", "known_error": "In our tests on 74 crystals, 83 quadrupole couplings of various elements lay typically 10% from the measured ones, and within 25% four times in five, though small ones can be far off."}, "notes": ["The gradients are for atoms at rest. Vzz is the tensor's principal value of largest size. A coupling is the size of eQVzz/h, for the isotope's tabulated quadrupole moment Q (Stone, IAEA, INDC(NDS)-0833, 2021). A site's number counts its element's sites in the structure's order.", "Spin–orbit coupling is left out, which can move the gradients at and beside Tl and I. In our tests it moved some heavy elements' by next to nothing, and Bi's in Bi₂Se₃ by over half.", "We haven't compared a gradient at Tl1 and Tl2 with measurement, so the known error doesn't cover it.", "The remaining notes are on the crystal's structure and ground state.", "Without spin–orbit coupling, the gap in r²SCAN+rVV10 of a halide of Tl or Pb is typically about 10% too narrow.", "With spin–orbit coupling a gap in r²SCAN+rVV10 is usually too narrow, so it needn't be nearer the real one than the gap without."], "values": {"sites": {"Na": {"Vzz_1e21_V_per_m2": 0.24, "asymmetry": 0.0, "isotope": "23Na", "quadrupole_coupling_size_MHz": 0.599, "highest_NQR_line_MHz": 0.3}, "Tl1": {"Vzz_1e21_V_per_m2": 7.09, "asymmetry": 0.0}, "Tl2": {"Vzz_1e21_V_per_m2": 6.18, "asymmetry": 0.0}, "As": {"Vzz_1e21_V_per_m2": -0.5, "asymmetry": 0.0, "isotope": "75As", "quadrupole_coupling_size_MHz": 3.79, "highest_NQR_line_MHz": 1.9}, "I1": {"Vzz_1e21_V_per_m2": 43.3, "asymmetry": 0.13, "Vzz_axis": "towards a neighbouring As", "isotope": "127I", "quadrupole_coupling_size_MHz": 721, "highest_NQR_line_MHz": 216}, "I2": {"Vzz_1e21_V_per_m2": 44.2, "asymmetry": 0.11, "Vzz_axis": "towards a neighbouring As", "isotope": "127I", "quadrupole_coupling_size_MHz": 735, "highest_NQR_line_MHz": 220}}}, "structure": {"cell": {"a": 8.35, "c": 19.135}, "sites": [["Na", "3a", 0, 0, 0], ["Tl", "3a", 0, 0, 0.2219], ["Tl", "3a", 0, 0, 0.7367], ["As", "3a", 0, 0, 0.5062], ["I", "9b", 0.0313, 0.6107, 0.26], ["I", "9b", 0.0897, 0.3536, 0.089]], "relaxed_in": "r²SCAN+rVV10", "starting_structure": "a calculated one from the Alexandria database"}, "ground_state": {"method": "r²SCAN+rVV10", "program": "dft", "energy_above_hull_meV_per_atom": 60, "magnetic_order": "none"}, "notes_on_the_results": {"notes": ["By Löwdin's projections, I1's p orbital along the axis of Vzz holds 1.56 electrons, and the two across it 1.85 each on average; I2's p orbital along the axis of Vzz holds 1.56 electrons, and the two across it 1.86 each on average. These counts move charge from anions to cations, so they compare only between sites with like neighbours, and to about 0.03 electron. In our tests such counts followed large changes of a gradient, but not always those of about 10%."]}, "run_times": {"this_property": ["r²SCAN+rVV10 single point with electric field gradients (10 atoms, 98 k-points): 31 s on 4 vCPUs (Intel Xeon).", "r²SCAN+rVV10 single point (10 atoms, 98 k-points): 41 s on 4 vCPUs (Intel Xeon).", "Together these used 4.8 vCPU-minutes."]}}